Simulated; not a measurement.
{"formula": "Tl6RuO6", "space_group": "R-3", "property": "Bader charges", "method": {"name": "r²SCAN, with Bader's analysis of the density", "program": "our DFT code", "known_error": "In our tests on over 100 crystals, our DFT code's and VASP's mean charges of an element differed by 0.01 e in the median, and by about 0.3 e at most, in perchlorates, where our DFT code's match a calculation with all the electrons."}, "notes": ["A Bader charge is not an oxidation state: in a salt it's usually smaller, and in an alloy it also counts how the atoms share the space.", "Our own script averages the atoms' charges, and gives any maximum of the density on a bond between two like atoms of a non-metal or metalloid to those atoms.", "Electrons between the atoms, as in an electride, count as an atom's unless the density has a maximum there.", "The values leave out spin–orbit coupling.", "The remaining notes are on the crystal's structure and ground state.", "Without a U, r²SCAN can turn an insulating oxide or halide with moments into a metal.", "The magnetic orders were compared without spin–orbit coupling, which is strong on Ru, and can change which is lowest.", "r²SCAN can give a metal moments that are too large, or that the real one lacks, and can choose the wrong order."], "caution": "The crystal's structure or ground state is in some doubt; see the notes after the results.", "structure": {"cell": {"a": 9.461, "c": 9.144}, "sites": [["Tl", "18f", 0.1836, 0.2375, 0.6713], ["Ru", "3a", 0, 0, 0], ["O", "18f", -0.0123, 0.1625, 0.8783]], "relaxed_in": "r²SCAN", "starting_structure": "a calculated one from the Open Quantum Materials Database"}, "values": {"mean_charges_e": {"Tl": 0.71, "Ru": 2.12, "O": -1.06}, "mean_basin_volumes_Å3": {"Tl": 25.3, "Ru": 9.7, "O": 12.4}}, "ground_state": {"method": "r²SCAN", "program": "our DFT code", "energy_above_hull_meV_per_atom": 0, "magnetic_order": "ferromagnetic"}, "notes_on_the_results": {"notes": ["The remaining notes are on the crystal's structure and ground state.", "The crystal's relaxation moved far from the starting structure.", "The Ru ions lie on a symmetry axis and, by a rough count from the net moment, may have their d level partly filled. Uniform strains that split it led to no clearly lower state, but no run started from a Jahn–Teller distortion that alternates from ion to ion. So r²SCAN could have missed a gap that needs such a distortion, or an order of the orbitals or charges."]}, "run_times": {"this_property": ["Our DFT code, r²SCAN single point with Bader charges (13 atoms, 432 k-points, spin-polarised): 49 s on 16 vCPUs (Intel Xeon)."]}}